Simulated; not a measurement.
{"formula": "Cs3GaP2", "space_group": "P2_1/c", "property": "effective masses", "method": {"name": "r²SCAN+rVV10 without spin–orbit coupling or phonons, as the bare bands' conductivity masses, averaged over each edge's carriers at 300 K", "program": "The DFT code and BoltzTraP2 26.3.1", "known_error": "We have no test on bands as narrow as its holes', whose masses depend strongly on the functional, and whose real carriers often hop as small polarons, while in our tests the electrons' masses of 12 semiconductors were 8% off HSE06's."}, "notes": ["A carrier's mass is the harmonic mean over directions.", "The distance to the next band is the least at one k-point, among the states within 0.1 eV of the edge.", "A density-of-states mass gives the effective density of states at 300 K, and can lie under the conductivity mass where a band isn't parabolic.", "Coordinates of k are in the reciprocal axes of the conventional cell.", "The remaining notes are on the crystal's structure and ground state.", "The gap in r²SCAN+rVV10 is typically 20 to 30% too narrow, by our tests."], "values": {"electron_mass_mₑ": 0.4, "electron_masses_by_direction_mₑ": {"along b": 0.34, "at 2° from the normal to the ab plane": 0.37, "at 2° from a": 0.57}, "electron_density_of_states_mass_mₑ": 0.38, "effective_density_of_conduction_states_at_300_K_per_cm3": 6e+18, "conduction_bottom_at": "Γ", "distance_to_the_next_conduction_band_eV": 0.17, "hole_mass_mₑ": 5.3, "hole_masses_by_direction_mₑ": {"along b": 2.8, "along c": 5.4, "normal to the bc plane": 35}, "hole_density_of_states_mass_mₑ": 4.2, "effective_density_of_valence_states_at_300_K_per_cm3": 2.2e+20, "valence_top_at": "zone-boundary point k = (0.5, 0, 0)", "distance_to_the_next_valence_band_eV": 0.0}, "structure": {"cell": {"a": 11.064, "b": 8.621, "c": 18.857, "beta": 99.03}, "sites": [["Cs", "4e", 0.0796, 0.0463, 0.2446], ["Cs", "4e", 0.1549, 0.5213, 0.9686], ["Cs", "4e", 0.2622, 0.0854, 0.9236], ["Cs", "4e", 0.29, 0.1255, 0.6613], ["Cs", "4e", 0.3582, 0.7367, 0.2917], ["Cs", "4e", 0.3787, 0.5699, 0.6127], ["Ga", "4e", 0.047, 0.6188, 0.5555], ["Ga", "4e", 0.4629, 0.0543, 0.4242], ["P", "4e", 0.0428, 0.1535, 0.0648], ["P", "4e", 0.1068, 0.7036, 0.1396], ["P", "4e", 0.4017, 0.1376, 0.3111], ["P", "4e", 0.4933, 0.7986, 0.4697]], "relaxed_in": "r²SCAN+rVV10", "starting_structure": "a measured one from the Crystallography Open Database"}, "ground_state": {"method": "r²SCAN+rVV10", "program": "dft", "energy_above_hull_meV_per_atom": 0, "magnetic_order": "none"}, "run_times": {"this_property": ["r²SCAN+rVV10 single point with band energies, 6 runs (48 atoms, 9 k-points): from 42 s (bands at 13 k-points) to 11 min (bands at 320 k-points) on 16 vCPUs (Intel Xeon), summing to 25 min.", "BoltzTraP2, band interpolation and Boltzmann transport (48 atoms, 13 bands, 200 irreducible k-points): 8 s on 4 vCPUs (AMD EPYC).", "Together these used 6.7 vCPU-hours."]}}